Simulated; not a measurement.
{"step": "CF3C(O)CC(CF3)O* → CF2C(O)CC(CF3)O* + F*", "face": "θ-CuAl₂(001)", "about": "Part of a network of reactions for the thermal atomic layer deposition of CuAl2 on itself. The slab was cut from the crystal at rev-vdW-DF2's lattice (a = 6.044, c = 4.870 Å), and is 7.1 Å thick, with its lowest 55% of atoms held and Al outermost. In rev-vdW-DF2 it had the lowest surface energy of 29 endings of 9 low-index faces that aren't polar, each in its smallest cell, at chemical potentials midway between those of the film's equilibria with its two neighbouring solids. In rev-vdW-DF2's tests of this slab with Cl, CO and an adatom, a finer k-mesh than the energies' moved an energy of adsorption by up to 0.07 eV (5.8%), a wider cell (where the site was the same) by 0.02 eV (1.8%), and more held layers by 0.10 eV (8.0%), where the percentages are of those energies' mean size. The film is taken to be this form of the crystal, though it may grow in another, or be amorphous.", "method": "Plane-wave PAW DFT in our DFT code. rev-vdW-DF2 made the structures and vibrations, from starts that learned potentials proposed, and r²SCAN+rVV10, optB88-vdW and RPBE are single points on those structures. optB88-vdW is close kin to rev-vdW-DF2, so their agreement shows little, and RPBE has no dispersion, so it binds large fragments too weakly. A star marks what is adsorbed. Each fragment is alone in its cell on a clean face, where a film that grows is crowded and rough. Energies are electronic, with no zero-point energy unless they say so. The slab is Al80Cu30, with its lowest 60 atoms held, in a cell of 1.83 nm² by 25 Å, with a dipole correction. Its k-mesh is 2×2 shifted for structures and 3×3 for energies, which are extrapolated from a Gaussian smearing of 0.2 eV. Each energy had a search for lower electronic states. rev-vdW-DF2's also tested for a magnet, and the other methods have spin only where it found one. Wavenumbers are with the slab held still, so by the reduced mass the stretch of a bond to one of its atoms is too low, by up to about half where that atom is much the lighter. Reactants and products are each at their lowest found, and apart, from runs that aren't among those timed here. Atoms count as bonded within 1.22 times the sum of their covalent radii plus 0.1 Å, and hollows of different stacking aren't told apart.", "search": "The learned potential PET-MAD began 18 scans and 40 guesses with the bonds half made, and refined the lowest, which it also tried at 24 other places. Another learned potential climbed from 32 copies of the lowest tops. DFT tried 3 of the lowest paths, and a lower one may exist. Moves between sites and conformers are taken to be faster than the step. One calculator jumped between all these structures, which is the likely cause of any warning on its trajectory's energy.", "known_errors": ["Against 15 barriers of small molecules on Ru, Rh, Ir and NiAl, derived from measurements (three are those of functionals that match molecular beams, one of them RPBE), the mean absolute error was 0.41 eV (46% of the mean size) in rev-vdW-DF2, 0.50 (55%) in r²SCAN+rVV10, 0.35 (39%) in optB88-vdW and 0.16 (18%) in RPBE. On average rev-vdW-DF2 put the 7 from the gas 0.56 eV (77%) too low, the 5 splittings on the surface 0.29 eV (31%) too low and the 3 recombinations 0.28 eV (22%) too high. In rev-vdW-DF2, 29 differences between them of over 0.2 eV (0.87 on average) were 58% off, and 86% had the right sign. So rev-vdW-DF2 missed our pass mark (0.2 eV and 25%, with differences under 50% off and 85% right in sign). RPBE met it. Trends between faces are barely tested. No measured case had a halogen, a precursor or a large ligand, or was on Mo or a silicide.", "A random 162 steps were searched again on PET-MAD alone, about three times as hard and from another seed. In rev-vdW-DF2 its top was over 0.1 eV lower (about 14% of a typical barrier) in 24, and that much higher in 11. Only 10 of the lower ones were converged saddles that lead to the products, and those were at most 0.5 eV lower.", "As a test of the program alone, VASP made r²SCAN+rVV10 single points on the same structures for 1099 steps of smaller fragments without spin. Its barriers differed from our DFT code's by a mean 0.004 eV (0.6% of their mean size), and by at most 0.03."], "outcome": "The top is a saddle that was converged on DFT's forces, with a negative curvature along its mode. DFT relaxations from its two sides gave the structures before and after it. Those could stop at 0.05 eV/Å, so either may be a shelf and no true minimum.", "top_above_the_reactants_eV": {"rev-vdW-DF2": 0.03, "r²SCAN+rVV10": 0.02, "optB88-vdW": 0.03, "RPBE": 0.12, "range": "0.10 eV, of values near zero (0.01 eV without RPBE)"}, "reaction_energy_eV": {"rev-vdW-DF2": -1.61, "r²SCAN+rVV10": -1.52, "optB88-vdW": -1.75, "RPBE": -1.48, "range": "0.27 eV, 17% of their mean size (0.23 eV without RPBE)", "signs": "agree"}, "rates": {"about": "By transition-state theory, at kT/h over the highest in free energy of the top and the two sides, with no tunnelling, diffusion or count of equivalent paths. Where two fragments meet, a constant is per site, and is to be multiplied by both coverages. The adsorbate's atoms vibrate harmonically on a rigid slab, with imaginary modes and those under 50 cm⁻¹ raised to that, which understates the entropy of what is loosely bound.", "°C": [200, 300, 400], "forward": {"rev-vdW-DF2_zero_point_change_to_the_top_eV": -0.02, "rev-vdW-DF2_prefactor_over_the_top_at_300_°C_per_s": "1.6e+12", "log10_rate_constant_per_s": {"rev-vdW-DF2": [12.0, 12.1, 12.1], "r²SCAN+rVV10": [12.1, 12.2, 12.2], "optB88-vdW": [12.1, 12.1, 12.2], "RPBE": [11.1, 11.3, 11.4], "range": [1.0, 0.9, 0.8], "range_without_RPBE": [0.1, 0.1, 0.1]}}, "backward": {"rev-vdW-DF2_zero_point_change_to_the_top_eV": 0.04, "rev-vdW-DF2_prefactor_over_the_top_at_300_°C_per_s": "1.5e+12", "log10_rate_constant_per_s": {"rev-vdW-DF2": [-5.8, -2.7, -0.5], "r²SCAN+rVV10": [-4.7, -1.8, 0.3], "optB88-vdW": [-7.2, -3.8, -1.5], "RPBE": [-5.4, -2.4, -0.2], "range": [2.5, 2.0, 1.8], "range_without_RPBE": [2.5, 2.0, 1.8]}}}, "in_rev-vdW-DF2": {"apart": {"CF3C(O)CC(CF3)O*": "O to 1 Al; C to 1 Al; C to 2 Al; O to 2 Al", "F*": "F to 1 Al", "CF2C(O)CC(CF3)O*": "O to 1 Al; C to 1 Al (×2); C to 2 Al; O to 2 Al"}, "along_the_path": {"before": {"eV_against_the_top_on_the_structures_mesh": -0.03, "parting_C10–F13_Å": 1.39, "bonded": "O to 1 Al; C to 1 Al; C to 2 Al; O to 2 Al"}, "top": {"eV_against_the_top_on_the_structures_mesh": 0.0, "parting_C10–F13_Å": 1.48, "bonded": "O to 1 Al; C to 1 Al; C to 2 Al; O to 2 Al; F to 1 Al"}, "after": {"eV_against_the_top_on_the_structures_mesh": -0.88, "parting_C10–F13_Å": 2.78, "bonded": "O to 1 Al; C to 1 Al; C to 2 Al; O to 2 Al; F to 1 Al"}}, "at_the_top": {"bonds_to_the_slab_Å": {"O1–Al(s)": [1.8], "C3–Al(s)": [2.02], "C4–Al(s)": [2.11, 2.49], "O5–Al(s)": [1.82, 1.94], "F13–Al(s)": [2.32]}, "own_bonds_Å": {"O1–C2": 1.35, "C2–C3": 1.36, "C3–C4": 1.48, "C4–O5": 1.52, "C4–C6": 1.52, "C6–F7": 1.38, "C6–F8": 1.35, "C6–F9": 1.36, "C2–C10": 1.49, "C10–F11": 1.33, "C10–F12": 1.33, "C10–F13": 1.48}, "bader_charge_e": -3.37, "bader_charges_e": {"O1": -1.32, "C2": 0.58, "C3": -0.6, "C4": -0.14, "O5": -1.4, "C6": 1.71, "F7": -0.64, "F8": -0.62, "F9": -0.63, "C10": 1.62, "F11": -0.62, "F12": -0.63, "F13": -0.66}, "work_function_eV": {"clean": 4.06, "with_it": 4.61}, "largest_move_of_a_slab_atom_Å": 0.59, "wavenumbers_cm-1": "34i 45 49 61 68 106 133 149 195 221 236 260 293 342 356 384 446 453 479 509 520 534 575 590 661 681 699 748 764 810 885 1001 1055 1084 1147 1183 1189 1256 1563", "structure_Å": "O1 0.00 0.00 2.02; C2 1.25 -0.29 2.45; C3 1.98 -1.31 1.95; C4 3.41 -1.70 1.85; O5 3.30 -3.03 1.13; C6 4.30 -1.96 3.07; F7 5.27 -2.88 2.76; F8 3.63 -2.45 4.14; F9 4.95 -0.84 3.46; C10 1.78 0.83 3.29; F11 0.86 1.44 4.05; F12 2.84 0.55 4.04; F13 2.25 1.90 2.38; Al(s) -0.42 -0.29 0.30; Al(s) 1.57 -2.55 0.41; Al(s) 4.13 -0.44 0.32; Al(s) 4.59 -3.53 -0.05; Al(s) 1.88 1.92 0.10"}}, "notes": ["Whatever has over nine atoms other than H is in a wider cell than the rest. Each energy is taken against its own cell's clean slab."], "run_times": ["a search for a fragment's poses with the learned potential PET-MAD (123 atoms): 1,471 s on 16 vCPUs (AMD EPYC).", "a search for a step's saddles with the learned potential PET-MAD (123 atoms): 1,405 s on 16 vCPUs (AMD EPYC).", "rev-vdW-DF2 search for a saddle and its ends in our DFT code, with the learned potential PET-MAD choosing the steps, 2 runs (123 atoms): 691 to 3,696 s each on 16 vCPUs (AMD EPYC).", "rev-vdW-DF2 relaxation of a slab in our DFT code (110 atoms): 31 s on 16 vCPUs (AMD EPYC).", "rev-vdW-DF2 single point on a slab in our DFT code, with a search for lower electronic states, 3 runs (110 to 123 atoms): 31 to 241 s each on 16 vCPUs (AMD EPYC).", "r²SCAN+rVV10 single point on a slab in our DFT code, with a search for lower electronic states, 2 runs (110 to 123 atoms): 165 to 178 s each on 16 vCPUs (AMD EPYC).", "optB88-vdW single point on a slab in our DFT code, with a search for lower electronic states, 2 runs (110 to 123 atoms): 66 to 101 s each on 16 vCPUs (AMD EPYC).", "RPBE single point on a slab in our DFT code, with a search for lower electronic states, 2 runs (110 to 123 atoms): 41 to 114 s each on 16 vCPUs (AMD EPYC).", "searches for saddles and their ends with a learned potential, and not DFT (123 atoms): 41 s on one shared H100.", "rev-vdW-DF2 force constants of an adsorbate by finite differences in our DFT code, 3 runs (123 atoms): 569 to 970 s each on 16 vCPUs (AMD EPYC)."]}